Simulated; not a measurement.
{"film": "amorphous In–Zn oxide (In:Zn = 1:2)", "defect": "an oxygen vacancy", "method": "Plane-wave PAW DFT in VASP 6.6.1, with the potentials In_d, Ga_d_GW, Zn, O and H, at 450 eV, in a periodic amorphous cell of about 72 metal atoms, made self-consistent at the one k-point (¼, ¼, ¼). Each run begins with a rough one in PBEsol, which in a charged cell gives a BRMIX warning, as it starts from neutral atoms. Every run is a single point at a structure that r²SCAN relaxed in our DFT code, in a cell that a learned potential had quenched. A defect's structure is a minimum from a search about one site. It needn't be the lowest there, nor its charge the stable one. The cell has one defect for about 100 O, and a uniform background cancels any charge. Its O are matched to the perfect film's by the least movement, which also names any vacant site, and a distance from the defect is from the nearest of that site and its H. r²SCAN and LAK are meta-GGAs, and HSE06 is a screened hybrid. A shift is a core electron's binding energy, as XPS sees it, less its element's mean in the perfect cell. An initial-state shift has no hole, and is that of the depth of r²SCAN's 1s level, for the metals too. A shift with the hole comes from the cost in total energy of taking an electron from one atom's O 1s, In 3d, Ga 2p or Zn 2p shell and out of the cell, while the valence electrons relax, without spin, and the atoms and the other core electrons are held. That cost less the 1s level's depth is set against its mean over eight O, or two atoms of that metal, drawn at random from the perfect cell, and the difference is added to the initial-state shift. A defect's cell is aligned with the perfect one on the levels of the half of the atoms that lie furthest from the defect. The atoms described are any hydroxyl's O, the nearest metal to any H on metal and, where electrons are trapped, the nearby metal or pair of metals whose spheres gain most s electrons in r²SCAN. Beside an H, those must also match the metals that hold the electrons in our DFT code. If that leaves no O or no metal, the most changed one is added, which is that within 4 Å whose 1s level the defect moves most, up or down. In, Ga and Zn count as bonded to O within 2.65, 2.35 and 2.5 Å, and to H within 2.45, 2.2 and 2.25, and H to O within 1.3.", "film's_making": "The film is modelled by 7 cubic, periodic and stoichiometric cells of 156 atoms, with no surface and no hydrogen of their own. A learned potential cooled each from a melt, at 10 K/ps from 1,900 to 700 K, at no pressure. 1 more of this film's cells was dropped for beginning to crystallise. r²SCAN relaxed the cells to zero pressure, though a cube keeps a shear stress of about 1 GPa, and aged them: it put a vacancy (neutral, and +2) or a proton at each O, or a hydride beside each metal atom, relaxed, undid that and relaxed again, and kept any form that was over 0.04 eV lower with no O–O or metal–metal bond. A wider search can still find lower ones. A sputtered or ALD film isn't made so, and its structure may differ.", "known_errors": "An initial-state shift can have the wrong sign beside a defect: in our first 450 or so defects, r²SCAN's hole added 0.4 to 1.0 eV at a hydroxyl, and took 0.3 to 1.0 eV from a metal with trapped electrons, 0.2 ± 0.1 from a hydride's metal and 0.1 ± 0.2 from an O beside a vacancy. Beside a charged defect that was alone, with no free carriers, the shifts would be roughly 0.2 eV higher for each positive charge and lower for each negative one, which can be 100% of them, and that isn't added. The few drawn atoms leave the zero of the shifts with a hole unsure by about 0.04 eV, or 8% of a shift of 0.5 eV. In five defects' cells, a cutoff of 600 eV or four k-points moved r²SCAN's shifts by at most 0.01 eV, or 2% of their mean size. Between gases, such shifts were within about 5% of those of PySCF with all electrons, though each metal had only two or three gases. No larger cell was tried, and no second code has repeated a film.", "lab_check": "Against hydroxyls' measured O 1s shifts in eight crystalline hydroxides and oxyhydroxides, r²SCAN's were 14% (0.16 eV) off on average, mostly too small, which passes our bar of 25%. LAK's and HSE06's were 12% off. In amorphous InGaZnO₄, ZnGa₂O₄ and ZnAl₂O₄, seven separations of O 1s from a metal's line, less the same in that metal's own oxide, were 92% (0.23 eV) off in r²SCAN, which misses that bar, though the sources themselves scatter by 0.1 to 0.3 eV. The shifts of metal–metal bonds in GaSe and InSe had the right sign and were 33% too small, but are too few for a test. No shift at a vacancy or a hydride was checked.", "series": "XPS shifts: oxygen vacancies in amorphous In–Zn oxide (In:Zn = 1:2)", "cell": {"name": "cell 4, site 88", "atoms_with_no_defect": "In24 Zn48 O84", "side_Å": 12.48, "film's_density_g/cm³": 6.17}, "charge": "+2", "metals_about_the_vacant_site_in_the_perfect_film": "In2Zn", "atoms_within_4_Å_of_the_defect_or_described_below,_by_their_numbers_in_this_cell,_xyz_in_Å": "the vacant site: 0.00 0.00 0.00; In 3: 1.26 -0.99 1.40; Zn 30: 0.19 1.96 -0.96; O 72: -0.90 -0.75 1.93; In 6: -0.34 -1.68 -1.56; O 89: -1.04 1.03 -1.92; Zn 57: -2.48 -0.23 0.88; O 118: -2.02 -1.70 -0.42; O 112: 0.46 -2.72 0.52; O 109: 3.02 -0.70 0.21; O 98: 1.50 0.57 2.75; Zn 35: -1.39 -2.59 1.23; O 105: 0.41 3.12 0.51; O 131: 1.57 -1.47 -2.37; Zn 47: 1.56 2.28 1.92; O 99: -3.06 1.50 0.39; Zn 24: -0.48 0.48 3.37; O 122: 1.83 2.09 -2.09; Zn 62: -0.63 0.39 -3.75; O 146: -1.30 2.12 2.95; O 144: -1.54 -1.32 -3.32; In 11: -1.95 3.16 1.25; In 1: -3.06 1.88 -1.71", "about_this_form": ["A wider search in r²SCAN has since found a lower form at this site and charge."], "atoms": [{"line": "O 1s of atom 122", "is": "the most changed O within 4 Å", "neighbours_(and_how_many_O_each_metal_has)": "Zn at 1.99 Å (3 O), Zn at 2.01 Å (4 O), In at 2.14 Å (5 O), In at 2.19 Å (6 O)", "from_the_defect_Å": 3.48, "in_the_perfect_film": "Zn at 2.00 Å (4 O), Zn at 2.07 Å (5 O), In at 2.11 Å (5 O), In at 2.17 Å (6 O)", "moved_from_there_Å": 0.15, "initial-state_shift_in_r²SCAN_eV": 0.4, "of_which_the_change_from_the_perfect_film_eV": 0.46, "shift_with_the_hole_eV": {"r²SCAN": 0.36, "LAK": 0.38, "HSE06": 0.41}}, {"line": "Zn 2p of atom 30", "is": "the most changed metal within 4 Å", "neighbours": "O at 1.83, 1.88 and 1.99 Å; nearest metal Zn at 2.88 Å", "from_the_defect_Å": 2.19, "in_the_perfect_film": "O at 1.88, 1.96, 2.00 and 2.06 Å; nearest metal Zn at 2.84 Å", "moved_from_there_Å": 0.33, "initial-state_shift_in_r²SCAN_eV": 1.33, "of_which_the_change_from_the_perfect_film_eV": 1.2, "shift_with_the_hole_eV": {"r²SCAN": 1.03, "LAK": 1.07, "HSE06": 1.11}}], "other_atoms_within_4_Å": {"columns": "the atom (and its neighbours), its distance from the defect in Å, its initial-state shift in r²SCAN, and the change in that from the perfect film, in eV", "rows": ["In 3 (5 O) 2.12 0.36 0.38", "O 72 (InZn3, was Zn4) 2.26 0.22 0.12", "In 6 (5 O) 2.32 0.05 0.43", "O 89 (InZn2, was InZn3) 2.41 0.28 0.10", "Zn 57 (4 O) 2.64 0.16 0.33", "O 118 (InZn3) 2.67 -0.04 0.39", "O 112 (In3Zn, was In2Zn) 2.81 0.44 0.10", "O 109 (In2Zn2) 3.11 0.24 0.12", "O 98 (InZn3) 3.18 0.41 0.15", "Zn 35 (4 O) 3.19 0.46 0.38", "O 105 (In3Zn2) 3.19 0.52 0.37", "O 131 (In2Zn2) 3.20 -0.06 0.40", "Zn 47 (4 O, was 5 O) 3.36 0.15 0.17", "O 99 (In2Zn2) 3.43 0.23 -0.02", "Zn 24 (4 O) 3.44 -0.24 -0.06", "Zn 62 (4 O) 3.82 0.12 0.08", "O 146 (In2Zn, was In2Zn2) 3.86 -0.48 -0.02", "O 144 (InZn3) 3.89 -0.35 -0.22", "In 11 (6 O) 3.92 -0.17 0.02", "In 1 (6 O) 3.98 -0.27 -0.18"]}, "initial-state_shifts_in_r²SCAN_of_the_cell's_83_O": {"mean_change_from_the_perfect_film_of_the_12_within_4_Å_eV": 0.16, "greatest_eV": {"here": 0.67, "at_the_same_sites_in_the_perfect_film": 0.57}, "number_over_+0.8_eV": {"here": 0, "at_the_same_sites_in_the_perfect_film": 0}}, "rough_addition_to_the_shifts_beside_the_defect_if_it_were_alone,_with_no_background_or_free_carriers,_as_a_point_charge_in_the_film's_calculated_static_permittivity_eV": 0.38, "mean_seconds_for_one_hole_on_16_vCPUs,_with_the_last_two_starting_from_r²SCAN's_orbitals": {"the start in PBEsol": 250, "r²SCAN": 596, "LAK": 596, "HSE06": 2790}, "run_times": ["r²SCAN ground state, with core levels and field gradients, in VASP, 2 runs (155 to 156 atoms): 492 to 675 s each on 16 vCPUs (AMD EPYC, Intel Xeon).", "single points with a core hole in r²SCAN, then LAK, then HSE06, in VASP, 2 runs (155 atoms): 3,389 to 5,082 s each on 16 vCPUs (AMD EPYC, Intel Xeon).", "LAK ground state, with core levels and field gradients, in VASP (155 atoms): 504 s on 16 vCPUs (AMD EPYC).", "HSE06 ground state, with core levels and field gradients, in VASP (155 atoms): 2,351 s on 16 vCPUs (AMD EPYC)."]}